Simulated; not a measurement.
{"conductor": "TaN (WC type)", "boundary": "(33-62) twin boundary", "disorientation_deg": 70, "series": ["The resistance of grain boundaries in TaN (WC type): twins by 180° on planes through [1-100]", "The resistance of grain boundaries in TaN (WC type): twins by 180° about the boundary's normal", "The resistance of the (33-62) twin boundary in WC type conductors"], "method": "Landauer transmission at zero bias between two semi-infinite perfect crystals, from plane-wave PAW DFT in our DFT code, in r²SCAN, PBEsol and LDA, all on one structure. The junction's potential comes from a slab of 294 atoms, with about 25 Å or more of each crystal, k-points that span 38 Å or more, Fermi–Dirac occupations at 300 K and no search for lower electronic states. Each crystal's potential comes from a bulk run of its own. The plane waves fade out smoothly around 510 eV in r²SCAN, 480 eV in PBEsol and 510 eV in LDA. The conductance per area, G, is averaged over the electrons' energies at 300 K, with the atoms at rest, and is summed over 923 inequivalent k-points in r²SCAN, which the program refined. With G₁ and G₂ the perfect crystals' ballistic conductances, the specific resistance is 1/G − (1/G₁ + 1/G₂)/2, a formula that takes the arriving electrons' directions to be randomised. G is both spins' sum, as if they mixed freely in the crystals. 1 fΩ m² is 10⁻¹⁵ Ω m². In r²SCAN, PBEsol and LDA we left out the program's second self-consistent run, at 300 K and on refined k-points.", "structure_found_by": "The clean boundary is flat, ordered and at 0 K. 3,140 trials on interatomic potentials, ranked by the learned potential PET-MAD, proposed its forms, at the crystal's own composition. r²SCAN relaxed the best in a periodic bicrystal, whose boundaries are about 13 Å apart, and this is the lowest that ended soundly, or the simplest that ties with it. It was then set between two perfect crystals at r²SCAN's lattice, which were held at the offset of that bicrystal's grains, and r²SCAN relaxed the 19 Å between them again, in a slab with about 7 Å or more of each.", "tests": "On 15 ordered grain boundaries in 11 conductors, 25 Å of each crystal in the slab changed the resistance by at most 0.5%. Relaxing a region about 10 Å thicker around each of those boundaries changed its resistance by at most 2%. As a second code, SIESTA with TBtrans repeated 200 of our smaller ordered boundaries in PBEsol, on the same structures and by the same formula. Of those, 95 had a guest, and 183 were drawn at random. It gave no result on 2 more. Our DFT code's whole resistance differed from SIESTA's by a median 1.3%, and by at most 20%.", "lab_check": "We found no usable measurement of the resistance of a boundary or fault in such a compound. On elemental metals' clean boundaries this method missed its lab check, as in earlier studies, since real polycrystals resisted up to several times as much.", "doubts": ["Some of these results are doubtful; see the notes after them."], "results": {"r²SCAN": {"specific_resistance_fOhm_m2": 50.9, "conductance_per_fOhm_m2": 0.01243, "perfect_crystal's_ballistic_conductance_per_fOhm_m2": 0.0339, "percent_of_channels_reflected": 63.3, "specific_resistance_by_spin_fOhm_m2": {"up": 114, "down": 94.9}, "program's_estimate_of_the_k_sum's_error_in_the_conductance_percent": 1.0}, "PBEsol": {"specific_resistance_fOhm_m2": 42.0, "conductance_per_fOhm_m2": 0.0155, "perfect_crystal's_ballistic_conductance_per_fOhm_m2": 0.0443, "percent_of_channels_reflected": 65.0, "specific_resistance_by_spin_fOhm_m2": {"up": 81.8, "down": 85.9}, "program's_estimate_of_the_k_sum's_error_in_the_conductance_percent": 1.0}, "LDA": {"specific_resistance_fOhm_m2": 41.3, "conductance_per_fOhm_m2": 0.01582, "perfect_crystal's_ballistic_conductance_per_fOhm_m2": 0.0457, "percent_of_channels_reflected": 65.4, "specific_resistance_by_spin_fOhm_m2": {"up": 82.4, "down": 82.4}, "program's_estimate_of_the_k_sum's_error_in_the_conductance_percent": 1.0}}, "range_across_methods_as_percent_of_their_mean": 21.5, "resistivity_that_one_such_boundary_across_a_line_every_10_nm_would_add_uOhm_cm": {"r²SCAN": 509, "PBEsol": 420, "LDA": 413}, "copper_calculated_likewise": {"boundary": "Σ5 (210)[001] symmetric tilt boundary", "specific_resistance_fOhm_m2": {"r²SCAN": 0.142, "PBEsol": 0.14, "LAK": 0.146}, "this_boundary's_over_that": {"r²SCAN": 360, "PBEsol": 300}}, "the_boundary": {"about": "In r²SCAN, for the clean boundary in the periodic bicrystal. A bond joins unlike atoms within 2.78 Å. An atom is disturbed if its neighbours lie, as a root mean square, over a tenth of the shortest bond from their places in either grain.", "lattice_constants_A": [2.937, 2.937, 2.885], "energy_J_m2": 2.884, "excess_volume_A3_per_A2": 0.61, "repeat's_area_A2": 46.5, "the_boundary's_plane_is": "no mirror or glide plane", "disturbed_atoms_per_nm2": 58.1, "net_bonds_missing_per_nm2": 21.5, "shortest_distances_A": {"bicrystal": {"N–N": 2.75, "N–Ta": 1.97, "Ta–Ta": 2.8}, "bulk": {"N–N": 2.88, "N–Ta": 2.23, "Ta–Ta": 2.88}}}, "its_electrons": {"method": "r²SCAN", "percent_reflected_at_0.15_eV_below_the_Fermi_level_at_it_and_0.15_eV_above": [52, 65, 81], "least_and_most_Bader_charge_e": {"between_the_crystals": {"N": [-1.75, -1.61], "Ta": [1.35, 2.0]}, "in_the_lower_crystal": {"N": -1.66, "Ta": 1.66}}, "least_and_most_moment_muB": {"N": [0.0, 0.02], "Ta": [-0.01, 0.22]}}, "structure": {"repeat_in_the_plane_A": [[5.0862, 0.0, 0.0], [0.0, 9.1389, 0.0]], "lower_crystal": {"fills_the_heights_below_A": 3.846, "vectors_A": [[5.0862, 0.0, 0.0], [0.0, 9.1389, 0.0], [-2.5431, 3.2036, 0.4635]], "atoms_A": [["Ta", 1.504, 3.124, 4.542], ["N", 2.352, 2.23, 6.395]]}, "atoms_between_A": [["N", 4.895, 4.491, 4.074], ["Ta", 4.047, 9.061, 4.082], ["N", 2.352, 7.696, 4.541], ["Ta", 1.504, 3.122, 4.542], ["N", 4.895, 1.756, 5.009], ["Ta", 4.048, 6.329, 5.003], ["N", 2.351, 4.962, 5.463], ["Ta", 1.503, 0.395, 5.477], ["N", 4.894, 8.171, 5.934], ["Ta", 4.048, 3.593, 5.928], ["N", 2.352, 2.226, 6.404], ["Ta", 1.504, 6.801, 6.395], ["N", 4.898, 5.441, 6.842], ["Ta", 4.045, 0.87, 6.877], ["Ta", 1.506, 4.061, 7.316], ["N", 2.346, 8.645, 7.331], ["Ta", 4.046, 7.277, 7.785], ["N", 4.894, 2.695, 7.788], ["N", 2.349, 5.915, 8.236], ["Ta", 1.502, 1.344, 8.288], ["Ta", 4.057, 4.53, 8.676], ["N", 4.887, 9.118, 8.717], ["Ta", 1.507, 7.746, 9.18], ["N", 2.347, 3.154, 9.215], ["N", 4.903, 6.385, 9.599], ["Ta", 4.043, 1.842, 9.7], ["Ta", 1.51, 4.992, 10.081], ["N", 2.326, 0.454, 10.126], ["N", 4.915, 3.707, 10.463], ["Ta", 4.033, 8.218, 10.573], ["N", 2.361, 6.853, 11.059], ["Ta", 1.461, 2.329, 11.192], ["N", 4.962, 0.85, 11.341], ["Ta", 4.034, 5.427, 11.382], ["N", 2.4, 4.172, 11.947], ["Ta", 1.449, 8.69, 11.976], ["N", 4.996, 7.222, 12.243], ["Ta", 1.349, 5.727, 12.831], ["Ta", 3.821, 1.322, 12.956], ["N", 0.137, 2.741, 13.509], ["Ta", 3.669, 4.305, 13.971], ["N", 2.718, 8.882, 13.977], ["Ta", 4.166, 7.44, 14.005], ["Ta", 1.088, 1.0, 14.456], ["N", 0.191, 5.618, 14.571], ["N", 2.735, 2.433, 14.842], ["Ta", 1.055, 3.767, 15.303], ["N", 0.208, 8.39, 15.446], ["Ta", 3.581, 0.539, 15.827], ["N", 2.711, 5.055, 15.863], ["Ta", 1.095, 6.503, 16.264], ["N", 0.191, 1.919, 16.279], ["Ta", 3.571, 3.291, 16.716], ["N", 2.707, 7.888, 16.802], ["N", 0.199, 4.682, 17.187], ["Ta", 1.042, 0.081, 17.224], ["Ta", 3.576, 6.025, 17.629], ["N", 2.733, 1.449, 17.669], ["N", 0.193, 7.365, 18.111], ["Ta", 1.037, 2.819, 18.118], ["N", 2.742, 4.189, 18.586], ["Ta", 3.572, 8.743, 18.596], ["Ta", 1.041, 5.548, 19.038], ["N", 0.19, 0.982, 19.062], ["Ta", 3.582, 2.345, 19.512], ["N", 2.738, 6.904, 19.515], ["N", 0.191, 3.711, 19.975], ["Ta", 1.037, 8.273, 19.988], ["N", 2.734, 0.504, 20.447], ["Ta", 3.584, 5.074, 20.436], ["N", 0.192, 6.436, 20.905], ["Ta", 1.039, 1.871, 20.904], ["N", 2.734, 3.237, 21.368], ["Ta", 3.582, 7.803, 21.37], ["N", 0.191, 0.031, 21.837], ["Ta", 1.038, 4.6, 21.832], ["N", 2.733, 5.965, 22.296], ["Ta", 3.582, 1.397, 22.297]], "upper_crystal": {"fills_the_heights_above_A": 22.529, "vectors_A": [[-5.0862, 0.0, 0.0], [0.0, -9.1389, 0.0], [2.5431, -3.2036, 0.4635]], "atoms_A": [["Ta", 3.582, 6.015, 17.662], ["N", 2.734, 6.909, 19.516]]}}, "notes_on_the_results": {"doubts": ["In r²SCAN, PBEsol and LDA: a crystal has few channels. ", "In LDA: the program warned of lost moment."]}, "run_times": ["r²SCAN relaxation between two leads, in our DFT code (138 atoms): 2,500 s on 32 vCPUs (Intel Xeon).", "transmission in our DFT code, with no result as it ran out of memory, 6 runs: 28 to 36 s each on one H100.", "r²SCAN transmission in our DFT code, in which at least one calculation stopped for want of memory, 2 runs: 4 s each on 32 vCPUs (Intel Xeon).", "PBEsol transmission in our DFT code, in which at least one calculation stopped for want of memory, 2 runs: 3 to 4 s each on 32 vCPUs (Intel Xeon).", "LDA transmission in our DFT code, in which at least one calculation stopped for want of memory, 2 runs: 5 s each on 32 vCPUs (Intel Xeon).", "r²SCAN transmission in our DFT code (294 atoms): 2,053 s on one H100.", "PBEsol transmission in our DFT code (294 atoms): 1,965 s on one H100.", "LDA transmission in our DFT code (294 atoms): 1,928 s on one H100."]}